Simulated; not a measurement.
{"formula": "Ba2SnGeN", "space_group": "P2_1/m", "property": "orbital make-up of the electronic states", "method": {"name": "r²SCAN+rVV10, with Löwdin's projections of the states", "program": "our DFT code", "known_error": "In our tests on 61 crystals, our DFT code and VASP agreed within 0.05 eV on a centre and 1 point on a share nine times in ten, but another choice of orbitals often changes a share by 10 to 60% of itself, and typically moves a centre by 0.1 eV, or by 0.3 for an early metal's d and 0.7 for a metal's p."}, "notes": ["Our DFT code projects the states on free atoms' orbitals, made orthogonal by Löwdin's method, and our own script averages over energy, so counts and shares are approximate.", "A shell's centre is the mean energy of the middle 80% of its filled states, over all its element's atoms, and its marks are the means around their 10% and 90% points. Its count includes its share of the bonds, so a formally empty shell has one too.", "What a shell has below the lowest energy that is counted, as in the 2s bands of N, O and F, is left out, so its count can be short.", "Energies are from the Fermi level, and states are counted down to −12 eV, or −17 for Ba 5p, Sn 5s and Ge 4s. A shell may have gaps between its marks, so its centre is a mean and needn't be a level. Weight in a distant band can pull a mark far out, and the centre too.", "Densities of states are of both spins, and are converged to about 5%, except beside narrow peaks and in dips. Those at the Fermi level are averaged over about 0.1 eV, so beside a steep edge they take in its tail.", "The rest of the states lies in shells that aren't named, such as most elements' outer s, or in no orbital, as between the atoms. Most metals' empty p shells aren't projected on, so their neighbours' counts and shares take in part of that weight.", "The empty d shell of Ba is projected on for the shares, and not for the counts.", "The d shell of Ba is wide enough to take in part of the neighbours' states, so its weight at the Fermi level can be too high.", "These states are calculated without spin–orbit coupling, which would split Ba 5p and Sn 5p."], "structure": {"cell": {"a": 7.212, "b": 4.304, "c": 9.904, "beta": 110.47}, "sites": [["Ba", "2e", 0.2089, 0.25, 0.4667], ["Ba", "2e", 0.2126, 0.25, 0.8673], ["Sn", "2e", 0.6854, 0.25, 0.8112], ["Ge", "2e", 0.5454, 0.25, 0.2807], ["N", "2e", 0.8194, 0.25, 0.3302]], "relaxed_in": "r²SCAN+rVV10", "starting_structure": "a calculated one from the Alexandria database"}, "values": {"filled_shells": {"Ba 5p": {"electrons_per_atom": 6.0, "centre_eV": -13.71, "lower_mark_eV": -14.3, "upper_mark_eV": -12.9}, "Sn 5s": {"electrons_per_atom": 1.6, "centre_eV": -7.18, "lower_mark_eV": -9.6, "upper_mark_eV": -3.5}, "Sn 5p": {"electrons_per_atom": 3.2, "centre_eV": -2.04, "lower_mark_eV": -5.2, "upper_mark_eV": -0.9}, "Ge 4s": {"electrons_per_atom": 1.4, "centre_eV": -9.02, "lower_mark_eV": -15.0, "upper_mark_eV": -5.0}, "Ge 4p": {"electrons_per_atom": 2.6, "centre_eV": -3.21, "lower_mark_eV": -7.5, "upper_mark_eV": -0.8}, "N 2p": {"electrons_per_atom": 4.4, "centre_eV": -2.9, "lower_mark_eV": -4.7, "upper_mark_eV": -1.4}}, "states_at_the_fermi_level_per_eV_per_atom": 0.3, "mean_states_per_eV_per_atom_in_ranges_from_the_fermi_level": {"−1.5 to 0 eV": 0.34, "−0.3 to 0 eV": 0.23, "0 to 0.3 eV": 0.36, "0 to 1.5 eV": 0.41}, "shares_at_the_fermi_level_percent": {"Ba 5d": 45, "Sn 5p": 21, "Ge 4p": 16, "N 2p": 9, "Ge 4s": 2, "Sn 5s": 1, "the rest": 5}, "states_at_the_fermi_level_per_eV_per_atom_of_its_element": {"Ba 5d": 0.34, "Sn 5s": 0.019, "Sn 5p": 0.31, "Ge 4s": 0.035, "Ge 4p": 0.24, "N 2p": 0.14}}, "ground_state": {"method": "r²SCAN+rVV10", "program": "our DFT code", "energy_above_hull_meV_per_atom": 39, "magnetic_order": "none"}, "notes_on_the_results": {"notes": ["Within 1.5 eV of the Fermi level the density of states, per eV and atom and averaged over about 0.1 eV, is highest (0.92) at the lower end of that range. Within 1.5 eV of the Fermi level it is lowest (0.17) at −0.80 eV."]}, "run_times": {"this_property": ["Our DFT code, r²SCAN+rVV10 single point with density of states, 2 runs (10 atoms, 192 k-points, 1,050-point k-mesh for the density of states): 43 to 53 s each on 16 vCPUs (AMD EPYC).", "Of these, the runs added for the analysis of the shells (methods run: r²SCAN+rVV10) used 14 vCPU-minutes.", "Of these, the runs added for the analysis of the Fermi level (methods run: r²SCAN+rVV10) used 11 vCPU-minutes.", "A calculation may also rest on runs that weren't added for it."]}}